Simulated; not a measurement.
{"material": "Pd(001) on LiTaO₃(11−20) (lithium niobate structure)", "family": "metal films on oxides and halides", "design": {"metal": "Pd(001)", "substrate": "LiTaO3(11-20)"}, "interface": "Pd(001) on LiTaO₃(11−20) (lithium niobate structure)", "metal_structure": "fcc", "model": "A clean film on a clean face, at 0 K. It is strained to a common cell with at least six of its atoms to a layer, and never to a smaller one or a multiple of that, even where the two lattices match, so it usually meets the face at many different sites. The work of adhesion is the work to part them, or twice the metal's surface energy if that is less. The contact angle follows from it by the Young–Dupré equation.", "method": "r²SCAN+rVV10 with PAW, in the DFT code. The learned potential PET-MAD searched for the face's reconstruction and the film's placing, and DFT relaxed the lowest that it found, with the ceramic's lower half held and the film's outer layers rigid. There is no dipole correction. The search had left different reconstructions on the slab's top and its underside, and the film was laid on each. The first is the top's, and the second is the underside's, copied to the top. The work is counted from the more stable interface, which is the first, to the lower of the two bare slabs and of the two free films. The structures, the distances and the work before the sides relax are that interface's. The ceramic's surface energy is that of a slab with the lower of those two reconstructions on both sides, by r²SCAN+rVV10, with its own PAW datasets and a smooth cutoff centred on 540 eV. Each material's crystal, the ceramic's surface energy and the metal's were calculated once beforehand, and aren't among this design's timed runs. The crystals are from the DFT code, and a surface energy whose method isn't given above is from the DFT code.", "check_against_measurements": {"summary": "The work of adhesion was compared with published wetting, mostly read at second hand (Harding 1970, Ogino 1973, Li 1992, Gladkikh 2015, and others). Nearly all is of liquid drops, whose works were divided by 0.78, the median ratio of the liquids' measured tensions to the calculated surface energies. On 46 pairs, changes were 0.73 J/m² off, against 0.84 for predicting none, but changes of substrate alone were no better than predicting none, and Fe, Co and Ni on silica came out about 1 J/m² too low. So the least change is supported only for a change of metal. A single contact angle, fitted to all pairs, does better, at 0.60. Pairs that reacted in the laboratory were left out, though some are allowed here, such as Ti on MgO. The angle was not scored, and the height and the barrier are unchecked. Three pairs that were found later, on Y₂O₃ and BaTiO₃, were missed by 0.4 to 0.6 J/m², and leave those figures nearly as they are. Only 16 of the listed crystals were compared, so the rest are unchecked, as are films of Sb, Bi and compounds.", "properties": {"work of adhesion": {"bar": "missed, with an error in a change of 0.73 J/m² where at most 0.45 was allowed, and 73% of signs right where 80% were needed", "least_change_taken_as_resolved": "0.8 J/m²"}}, "failed": {"a work of adhesion's change between two substrates": "an error in a change of 0.68 J/m², against a bar of 0.45 and 0.60 for predicting no change"}}, "warnings": ["There is no Hubbard U, and no spin unless the metal is a magnet, so electrons that pass to the oxide's cations are poorly described."], "caution": "Some of these results are doubtful; see the notes after them.", "work_of_adhesion_J_per_m2": 1.01, "work_to_part_J_per_m2": 1.01, "work_to_part_before_sides_relax_J_per_m2": 1.65, "work_to_part_by_PET_MAD_J_per_m2": null, "given_back_as_sides_relax_J_per_m2": null, "contact_angle_degrees": 121, "metal_surface_energy_J_per_m2": 2.1, "ceramic_surface_energy_mean_of_both_faces_J_per_m2": 1.48, "first_layer_above_highest_ceramic_atom_angstrom": 1.78, "first_layer_to_nearest_ceramic_atom": {"Pd–O": {"least_angstrom": 2.04, "mean_angstrom": 2.5, "film_atoms": 11, "film_atoms_near_the_least": 6, "near_means_within_angstrom": 0.35}, "Pd–Li": {"least_angstrom": 2.81, "mean_angstrom": 3.25, "film_atoms": 11, "film_atoms_near_the_least": 6, "near_means_within_angstrom": 0.35}, "Pd–Ta": {"least_angstrom": 2.72, "mean_angstrom": 3.23, "film_atoms": 11, "film_atoms_near_the_least": 4, "near_means_within_angstrom": 0.35}}, "in_the_top_angstrom_of_a_cell_of_the_bare_face": "3 O, 2 Li and 1 Ta, for the reconstruction under the film", "area_angstrom2": 81.3, "film_principal_strains": [0.0221, -0.0451], "angle_as_laid_between_film_shortest_in_plane_bond_and_face_shortest_repeat_degrees": 14.9, "k_mesh": [3, 3, 1], "electron_barrier_with_HSE06_edges_eV": 1.99, "ceramic_HSE06_gap_on_its_mesh_eV": 5.5, "barrier_range_over_the_middle_atoms_eV": 0.72, "barrier_definition": "The bulk's HSE06 conduction edge, lined up on the electrostatic potential at the slab's middle atoms, less the slab's r²SCAN+rVV10 Fermi level. The range is the span of those atoms' line-ups. That span is between single sites of a thin, relaxed slab, and isn't the mean's error. In 173 test designs the innermost atoms alone moved the mean by at most about 0.25 eV.", "crystals": ["LiTaO₃ is indexed in R3c, with a = 5.116 Å, c = 13.763 Å, as DFT relaxed it. It started from the Crystallography Open Database's entry 2101846, which PET-MAD relaxed first."], "structure_relaxed_by_PET_MAD": {"cell_angstrom": [[-6.998, 5.435, 0.0], [-7.961, -5.435, 0.0], [0.0, 0.0, 29.19]], "elements": ["O", "O", "O", "O", "O", "O", "Li", "Li", "Li", "Li", "Ta", "Ta", "Ta", "Ta", "O", "O", "O", "O", "O", "O", "O", "O", "O", "O", "O", "O", "Li", "Li", "Li", "Li", "Ta", "Ta", "Ta", "Ta", "O", "O", "O", "O", "O", "O", "O", "O", "O", "O", "O", "O", "Li", "Li", "Li", "Li", "Ta", "Ta", "Ta", "Ta", "O", "O", "O", "O", "O", "O", "O", "O", "O", "O", "O", "O", "Li", "Li", "Li", "Li", "Ta", "Ta", "Ta", "Ta", "O", "O", "O", "O", "O", "O", "Pd", "Pd", "Pd", "Pd", "Pd", "Pd", "Pd", "Pd", "Pd", "Pd", "Pd", "Pd", "Pd", "Pd", "Pd", "Pd", "Pd", "Pd", "Pd", "Pd", "Pd", "Pd", "Pd", "Pd", "Pd", "Pd", "Pd", "Pd", "Pd", "Pd", "Pd", "Pd", "Pd", "Pd", "Pd", "Pd", "Pd", "Pd", "Pd", "Pd", "Pd", "Pd", "Pd", "Pd"], "positions_angstrom": [[-5.466, 0.146, 5.868], [-12.945, 0.146, 5.868], [-8.052, -0.55, 6.548], [-7.571, 4.885, 6.548], [-7.205, 2.365, 6.185], [-7.687, -3.07, 6.185], [-6.702, -1.518, 5.5], [-6.221, 3.917, 5.5], [-11.514, -0.266, 7.16], [-4.035, -0.266, 7.16], [-8.926, -2.094, 7.436], [-8.445, 3.341, 7.436], [-6.665, 0.72, 7.097], [-7.146, -4.715, 7.097], [-10.702, -1.953, 7.128], [-3.223, -1.953, 7.128], [-13.277, -0.723, 8.332], [-5.798, -0.723, 8.332], [-8.872, -3.904, 8.319], [-8.391, 1.531, 8.319], [-8.604, -1.261, 9.078], [-8.123, 4.174, 9.078], [-5.748, 1.802, 8.541], [-6.229, -3.633, 8.541], [-3.409, 0.478, 9.152], [-10.888, 0.478, 9.152], [-4.297, 3.025, 8.436], [-4.778, -2.41, 8.436], [-7.641, -2.754, 9.97], [-7.16, 2.681, 9.97], [-5.335, 0.293, 9.916], [-12.814, 0.293, 9.916], [-1.669, 0.529, 9.919], [-9.148, 0.529, 9.919], [-7.137, 0.518, 10.551], [-7.619, -4.917, 10.551], [-9.756, -3.256, 10.812], [-9.275, 2.178, 10.812], [-12.428, -1.345, 10.815], [-4.945, -1.342, 10.814], [-4.642, 1.381, 11.462], [-12.115, 1.379, 11.46], [-9.511, -0.514, 11.554], [-2.027, -0.514, 11.55], [-6.898, 3.141, 11.854], [-7.384, -2.301, 11.854], [-7.555, 0.044, 12.395], [-7.083, 5.466, 12.398], [-11.186, -0.056, 12.515], [-3.676, -0.038, 12.51], [-9.305, -2.24, 12.524], [-8.815, 3.192, 12.53], [-5.052, 2.99, 12.372], [-5.531, -2.445, 12.352], [-11.147, -2.115, 13.07], [-3.661, -2.123, 13.052], [-13.345, -0.523, 13.264], [-5.892, -0.564, 13.298], [-9.094, -4.0, 13.408], [-8.593, 1.424, 13.389], [-8.654, -1.248, 14.099], [-8.158, 4.2, 14.086], [-5.369, 2.11, 14.078], [-5.843, -3.275, 14.076], [-3.494, 0.17, 14.608], [-10.986, 0.234, 14.645], [-11.666, -2.458, 15.003], [-11.108, 2.965, 14.974], [-7.27, -2.407, 15.122], [-6.814, 3.043, 15.146], [-5.407, 0.209, 14.914], [-12.916, 0.279, 14.896], [-1.596, 0.595, 15.08], [-9.059, 0.584, 15.07], [-7.161, 0.832, 15.6], [-7.647, -4.455, 15.584], [-10.202, -3.298, 15.864], [-9.581, 2.224, 15.775], [-13.105, -1.357, 15.801], [-5.505, -1.364, 15.942], [-13.244, 6.714, 17.683], [-10.688, 5.764, 17.747], [-8.177, 4.816, 17.629], [-12.594, 9.255, 17.776], [-16.777, 5.256, 17.674], [-14.247, 4.262, 17.775], [-11.556, 3.262, 17.771], [-15.871, 7.74, 17.741], [-9.824, 8.276, 17.77], [-15.017, 1.747, 17.761], [-19.4, 6.201, 17.748], [-14.21, 8.465, 19.736], [-11.601, 7.476, 19.728], [-8.923, 6.491, 19.748], [-6.294, 5.484, 19.773], [-17.699, 6.981, 19.733], [-15.077, 5.997, 19.752], [-12.445, 5.0, 19.761], [-9.806, 4.025, 19.75], [-18.578, 4.481, 19.739], [-15.941, 3.51, 19.728], [-13.327, 2.513, 19.763], [-13.313, 6.727, 21.745], [-10.68, 5.738, 21.745], [-8.048, 4.75, 21.745], [-12.414, 9.197, 21.745], [-16.844, 5.244, 21.745], [-14.212, 4.256, 21.745], [-11.579, 3.268, 21.745], [-15.945, 7.715, 21.745], [-9.782, 8.209, 21.745], [-15.11, 1.786, 21.745], [-19.476, 6.233, 21.745], [-14.18, 8.456, 23.69], [-11.547, 7.468, 23.69], [-8.915, 6.48, 23.69], [-6.283, 5.492, 23.69], [-17.71, 6.974, 23.69], [-15.078, 5.986, 23.69], [-12.446, 4.997, 23.69], [-9.814, 4.009, 23.69], [-18.609, 4.503, 23.69], [-15.977, 3.515, 23.69], [-13.345, 2.527, 23.69]]}, "structure_relaxed_by_DFT": {"cell_angstrom": [[-6.998, 5.435, 0.0], [-7.961, -5.435, 0.0], [0.0, 0.0, 29.19]], "elements": ["O", "O", "O", "O", "O", "O", "Li", "Li", "Li", "Li", "Ta", "Ta", "Ta", "Ta", "O", "O", "O", "O", "O", "O", "O", "O", "O", "O", "O", "O", "Li", "Li", "Li", "Li", "Ta", "Ta", "Ta", "Ta", "O", "O", "O", "O", "O", "O", "O", "O", "O", "O", "O", "O", "Li", "Li", "Li", "Li", "Ta", "Ta", "Ta", "Ta", "O", "O", "O", "O", "O", "O", "O", "O", "O", "O", "O", "O", "Li", "Li", "Li", "Li", "Ta", "Ta", "Ta", "Ta", "O", "O", "O", "O", "O", "O", "Pd", "Pd", "Pd", "Pd", "Pd", "Pd", "Pd", "Pd", "Pd", "Pd", "Pd", "Pd", "Pd", "Pd", "Pd", "Pd", "Pd", "Pd", "Pd", "Pd", "Pd", "Pd", "Pd", "Pd", "Pd", "Pd", "Pd", "Pd", "Pd", "Pd", "Pd", "Pd", "Pd", "Pd", "Pd", "Pd", "Pd", "Pd", "Pd", "Pd", "Pd", "Pd", "Pd", "Pd"], "positions_angstrom": [[-5.466, 0.146, 5.868], [-12.945, 0.146, 5.868], [-8.052, -0.55, 6.548], [-7.571, 4.885, 6.548], [-7.205, 2.365, 6.185], [-7.687, -3.07, 6.185], [-6.702, -1.518, 5.5], [-6.221, 3.917, 5.5], [-11.514, -0.266, 7.16], [-4.035, -0.266, 7.16], [-8.926, -2.094, 7.436], [-8.445, 3.341, 7.436], [-6.665, 0.72, 7.097], [-7.146, -4.715, 7.097], [-10.702, -1.953, 7.128], [-3.223, -1.953, 7.128], [-13.277, -0.723, 8.332], [-5.798, -0.723, 8.332], [-8.872, -3.904, 8.319], [-8.391, 1.531, 8.319], [-8.604, -1.261, 9.078], [-8.123, 4.174, 9.078], [-5.748, 1.802, 8.541], [-6.229, -3.633, 8.541], [-3.409, 0.478, 9.152], [-10.888, 0.478, 9.152], [-4.297, 3.025, 8.436], [-4.778, -2.41, 8.436], [-7.641, -2.754, 9.97], [-7.16, 2.681, 9.97], [-5.335, 0.293, 9.916], [-12.814, 0.293, 9.916], [-1.669, 0.529, 9.919], [-9.148, 0.529, 9.919], [-7.137, 0.518, 10.551], [-7.619, -4.917, 10.551], [-9.756, -3.256, 10.812], [-9.275, 2.178, 10.812], [-12.421, -1.362, 10.783], [-4.932, -1.359, 10.778], [-4.642, 1.376, 11.457], [-12.116, 1.374, 11.454], [-9.506, -0.516, 11.546], [-2.022, -0.513, 11.541], [-6.896, 3.155, 11.837], [-7.382, -2.283, 11.838], [-7.569, 0.022, 12.403], [-7.095, 5.462, 12.411], [-11.176, -0.052, 12.514], [-3.672, -0.041, 12.507], [-9.305, -2.262, 12.518], [-8.81, 3.175, 12.526], [-5.051, 3.001, 12.353], [-5.526, -2.434, 12.329], [-11.146, -2.104, 13.048], [-3.658, -2.111, 13.027], [-13.327, -0.522, 13.239], [-5.867, -0.554, 13.268], [-9.084, -4.004, 13.39], [-8.564, 1.423, 13.375], [-8.641, -1.236, 14.08], [-8.148, 4.217, 14.064], [-5.357, 2.113, 14.056], [-5.83, -3.265, 14.047], [-3.49, 0.158, 14.599], [-10.977, 0.233, 14.583], [-11.665, -2.421, 14.96], [-11.106, 2.995, 14.94], [-7.28, -2.404, 15.083], [-6.84, 3.029, 15.121], [-5.413, 0.22, 14.894], [-12.912, 0.295, 14.874], [-1.612, 0.582, 15.087], [-9.08, 0.566, 15.067], [-7.152, 0.869, 15.576], [-7.643, -4.42, 15.525], [-10.201, -3.263, 15.784], [-9.577, 2.245, 15.694], [-13.111, -1.356, 15.74], [-5.527, -1.376, 15.876], [-13.26, 6.718, 17.625], [-10.683, 5.762, 17.645], [-8.157, 4.802, 17.535], [-12.542, 9.243, 17.72], [-16.803, 5.257, 17.577], [-14.287, 4.262, 17.71], [-11.613, 3.284, 17.693], [-15.945, 7.765, 17.678], [-9.796, 8.26, 17.69], [-14.976, 1.72, 17.652], [-19.394, 6.215, 17.647], [-14.218, 8.471, 19.647], [-11.587, 7.482, 19.644], [-8.912, 6.49, 19.648], [-6.294, 5.493, 19.683], [-17.717, 6.994, 19.644], [-15.1, 6.003, 19.662], [-12.462, 5.01, 19.669], [-9.833, 4.031, 19.661], [-18.58, 4.493, 19.647], [-15.961, 3.506, 19.641], [-13.35, 2.524, 19.672], [-13.324, 6.733, 21.629], [-10.692, 5.745, 21.629], [-8.059, 4.756, 21.629], [-12.425, 9.203, 21.629], [-16.855, 5.25, 21.629], [-14.222, 4.262, 21.629], [-11.59, 3.274, 21.629], [-15.956, 7.721, 21.629], [-9.793, 8.215, 21.629], [-15.121, 1.792, 21.629], [-19.487, 6.239, 21.629], [-14.19, 8.462, 23.575], [-11.558, 7.474, 23.575], [-8.926, 6.486, 23.575], [-6.294, 5.498, 23.575], [-17.721, 6.98, 23.575], [-15.089, 5.992, 23.575], [-12.457, 5.004, 23.575], [-9.825, 4.015, 23.575], [-18.62, 4.509, 23.575], [-15.988, 3.521, 23.575], [-13.356, 2.533, 23.575]]}, "notes_on_the_results": {"warnings": ["The film lies on a reconstruction that, when bare, is 0.23 J/m² above the other. The work to part assumes that the face has time to rebuild as it's bared, and would be 1.24 J/m² if it hadn't. A film that is laid cold may stay on the lower reconstruction, where it takes 0.80 J/m² to part.", "The face's reconstructions come from short searches, so the film or the bare face may prefer yet another."], "why_null": "work_to_part_by_PET_MAD_J_per_m2 and given_back_as_sides_relax_J_per_m2 weren't calculated for the slabs that give the work to part."}, "run_times": ["search of a film's placings with PET-MAD (124 atoms): 91 s on 16 vCPUs (Intel Xeon).", "r²SCAN+rVV10 relaxation of a slab, 5 runs (44 to 124 atoms): 55 to 532 s each on 16 vCPUs (AMD EPYC).", "r²SCAN+rVV10 single point of a bare slab, 2 runs (80 atoms): 56 to 86 s each on 16 vCPUs (AMD EPYC, Intel Xeon).", "r²SCAN+rVV10 single point of a bare film in the DFT code, 2 runs (44 atoms): 43 to 74 s each on 16 vCPUs (AMD EPYC, Intel Xeon).", "r²SCAN+rVV10 single point of a joined cell, 2 runs (124 atoms): 144 to 188 s each on 16 vCPUs (Intel Xeon).", "r²SCAN+rVV10 single point of a crystal (10 atoms): 14 s on 16 vCPUs (Intel Xeon).", "HSE06 single point of a crystal (10 atoms): 11 s on 16 vCPUs (AMD EPYC).", "search of a film's placings with PET-MAD (124 atoms): 240 s on 16 vCPUs (AMD EPYC).", "r²SCAN+rVV10 relaxation of a joined cell (124 atoms): 1,734 s on 16 vCPUs (Intel Xeon).", "r²SCAN+rVV10 relaxation of a bare slab, 2 runs (80 atoms): 206 to 393 s each on 16 vCPUs (AMD EPYC, Intel Xeon).", "r²SCAN+rVV10 relaxation of a bare film in the DFT code, 2 runs (44 atoms): 68 to 389 s each on 16 vCPUs (Intel Xeon)."]}